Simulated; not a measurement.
{"formula": "GaAl3O6", "space_group": "R-3", "property": "point defect", "of": {"defect": "Co on Ga's site"}, "method": {"name": "HSE06 supercell at one k-point, with the atoms held where r²SCAN left them after a search in PBEsol, and corrected for its size", "program": "VASP 6.6.1, with our DFT code for the band gap and the permittivities, and pydefect 0.10.1 for the correction", "known_error": "Twelve levels of V to Ni in five semiconductors, none an oxide or halide, lay 0.2 eV too near the valence band on average and up to 0.75."}, "notes": ["Charges from +4 to −2 were calculated, in a supercell of 80 atoms whose images lie 9.6 Å apart. There, at one mean-value k-point, away from Γ, VASP relaxed 30 defect structures with PBEsol, and then, with r²SCAN, the best at each charge that the defect held. A relaxation stops, often at its first step in the second functional, once it is predicted to gain under 4 meV more in the first or 8 meV in the second, and that gain is counted. One that runs out of steps may have up to 50 meV left. The size correction (after Kumagai and Oba) uses a static permittivity of 10.0 to 12.8 by axis.", "VASP then ran HSE06 on six of the defect's structures and on the perfect cell, with the atoms held. Those are the states that were stable in r²SCAN or might become so, and the hybrid hasn't tested any other charge. The valence-band top is the perfect cell's highest level, moved by r²SCAN's step from its k-point to the true top, and the gap of 6.9 eV is HSE06's by our DFT code.", "An electron that might trap itself beside it wasn't sought. Only the nearest neighbours are listed, so longer bonds may be left out.", "The remaining notes are on the crystal's structure and ground state.", "The gap in r²SCAN is typically 20 to 30% too narrow, by our tests."], "caution": "Some of these results are doubtful; see the notes after them.", "structure": {"cell": {"a": 4.816, "c": 26.233}, "sites": [["Ga", "6c", 0, 0, 0.0722], ["Al", "6c", 0, 0, 0.1751], ["Al", "6c", 0, 0, 0.3246], ["Al", "6c", 0, 0, 0.4272], ["O", "18f", 0.0011, 0.3114, 0.1259], ["O", "18f", 0.0115, 0.7051, 0.3746]], "relaxed_in": "r²SCAN", "starting_structure": "an ordered model of a disordered alloy, made by putting other elements into a structure from the Materials Project or the Crystallography Open Database and relaxing it with the learned potential PET-OMat"}, "values": {"host_band_gap_eV": 6.88, "stable_charges": [1, 0, -1, -2], "transition_levels": [{"charges": "+1/0", "above_valence_band_eV": 0.96, "below_conduction_band_eV": 5.92}, {"charges": "0/-1", "above_valence_band_eV": 2.97, "below_conduction_band_eV": 3.91}, {"charges": "-1/-2", "above_valence_band_eV": 6.65, "below_conduction_band_eV": 0.23}]}, "ground_state": {"method": "r²SCAN", "program": "our DFT code", "energy_above_hull_meV_per_atom": 13, "magnetic_order": "none"}, "notes_on_the_results": {"notes": ["As the Fermi level rises through the gap, the defect's charge goes from +1 to 0, then −1, then −2. (+1/0) lies 0.96 eV above the valence-band top and 5.92 eV below the conduction-band bottom. (0/−1) lies 2.97 eV above the valence-band top and 3.91 eV below the conduction-band bottom. (−1/−2) lies 6.65 eV above the valence-band top and 0.23 eV below the conduction-band bottom.", "Counting from the valence-band top, the study from r²SCAN's energies, in the same gap, has (+3/+2) at 0.03 eV; (+2/+1) at 0.47 eV; (+1/0) at 1.57 eV; (0/−1) at 3.74 eV; (−1/−2) at 6.51 eV.", "At a charge of 0, it has 6 O at 1.94 Å, where Ga had 6 O at 1.91 to 2.06 Å. At a charge of −1, with three unpaired electrons and 92% of the atoms' spin on one Co, it has 6 O at 1.98 to 2.15 Å, where Ga had 6 O at 1.91 to 2.06 Å. At a charge of +1, with one unpaired electron and 87% of the atoms' spin on one Co, it has 6 O at 1.87 to 1.94 Å, where Ga had 6 O at 1.91 to 2.06 Å. At a charge of −2, with two unpaired electrons and 94% of the atoms' spin on one Co, it has 6 O at 2.05 to 2.20 Å, where Ga had 6 O at 1.91 to 2.06 Å.", "Where Co has a partly filled d or f shell, its levels are less sure, since its structures and spins are r²SCAN's, and a hybrid too can misplace such a shell. That near the conduction-band bottom, and at so high a charge, (−1/−2) may not lie in the gap at all, given the error of the correction for the cell's size.", "HSE06 often makes so wide a gap too narrow, by a few tenths of an eV or, in the widest, by over 2 eV, so levels may lie further from one edge or both than is given, and one just inside the true gap may be missed."]}, "run_times": {"this_property": ["Our DFT code, r²SCAN single point (20 atoms, 50 k-points): 4 s on 4 vCPUs (AMD EPYC 9R45).", "Our DFT code, HSE06 single point with band energies (20 atoms, 32 k-points, bands at 1 k-point): 32 s on 16 vCPUs (AMD EPYC).", "Our DFT code, r²SCAN single point with band energies (20 atoms, 108 k-points, bands at 4 k-points): 10 s on 4 vCPUs (AMD EPYC).", "Our DFT code, r²SCAN DFPT Γ-point phonons, permittivity and Born charges with their ground state (20 atoms, 50 k-points, 50-point k-mesh for the density and further k-points of its own for the field's response): 23 s on 16 vCPUs (AMD EPYC).", "pydefect, finite-size charge corrections, 41 runs: 2 to 4 s each on 4 vCPUs, summing to 1.7 min.", "Its runs, timed or not, include those on the perfect crystal, and the semilocal search for the defect's structures."]}}